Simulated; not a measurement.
{"material": "Zr₃In on β-Ga₂O₃(100)", "family": "contacts to zinc oxide and gallium oxide", "design": {"semiconductor": "beta-Ga2O3", "face": "(100)", "contact": "Zr3In"}, "name": "Zr₃In on β-Ga₂O₃(100)", "semiconductor": "beta-Ga2O3", "semiconductor_face": "(100)", "contact": "Zr3In", "contact_structure": "relaxed from COD 1539279", "contact_space_group": "Pm-3m", "spin": "none, so any magnetic order is left out", "terminating_element": null, "segregated_element": null, "method": "Periodic cells of alternating semiconductor and contact, each with two interfaces and its own orientation of the contact, which takes the strain. The learned potential PET-MAD chose each cell's endings and arrangement. The DFT code then relaxed all but the semiconductor's middle in r²SCAN (PAW, 480 eV). A barrier joins r²SCAN's Fermi level to the bulk's HSE06 band edges through the electrostatic potential in that middle. It and the interface energy are means of the cell's two interfaces. The interface energy is against the bulk semiconductor and the strained contact, whose strain energy is the learned potential's, at the chemical potentials given, which are in the middle of any range that is left free, and against the pure element for any added atoms. That with no reservoir has each cell at the potentials that favour it least, of those that the two crystals allow. A relaxation has settled once its forces are under 0.12 eV/Å and the next step promises under 0.03 eV, or once they are under 0.35 eV/Å and two steps have gained under 0.03 eV.", "check_against_measurements": {"summary": "This method failed its comparison with measurements on such contacts. Against published electron barriers of 28 contacts on ZnO and β-Ga₂O₃, it was 0.57 eV off (root mean square), and 0.28 eV too low on average. The difference between two contacts was 0.75 eV off, which is worse than the 0.25 eV of predicting none, as it makes barriers vary with the metal far more than measured ones do. Compounds and interface energies are unchecked. That comparison came before the search was made to favour stoichiometric faces, and a rerun of most of its cases was still worse than predicting none. The calculated gaps of ZnO and β-Ga₂O₃ are only 2.50 and 4.19 eV, against a measured 3.35 (as quoted in Allen's thesis, University of Canterbury, 2008) and 4.88 (as quoted by Mock et al., Physical Review B 96, 245205, 2017), so hole barriers are probably too low. So these values are this method's, and aren't known to be a real contact's.", "properties": {}}, "notes": ["every interface is clean and at 0 K; the search lets the outer 3 to 4 Å of each crystal mix, which for a reactive metal can take up most or all of the contact, as that may be only 11 Å thick", "the search is short and can miss the lowest arrangement, and the barriers have no image lowering or band bending", "the k-mesh is shifted to leave out the zone's centre, so states at a band's very edge aren't sampled; a negative barrier means that the Fermi level lies in the band, and its size is rough", "in choosing the cells, any more or less O than a stoichiometric face has was priced at whichever end of the semiconductor's range of chemical potentials favours it least"], "caution": "Some of these results are doubtful; see the notes after them.", "electron_barrier_eV": 0.06, "hole_barrier_eV": 4.12, "hse06_band_gap_eV": 4.19, "interface_energy_J_per_m2": -5.09, "interface_energy_with_no_reservoir_J_per_m2": -2.21, "values_are": "means over the cells", "cells_without_a_result": 0, "barrier_standard_error_eV": 0.19, "barrier_standard_error_is": "from the 0.27 eV by which such a contact's cells usually scatter", "chemical_potentials_against_the_elements_eV": {"Ga": -2.61, "O": -1.74, "Zr": -0.2, "In": -0.61}, "cells": [{"contact_face": "(111)", "contact_strains_percent": [6.2, -3.8], "area_angstrom2": 35.3, "formula": "Ga33In4O56Zr18", "electron_barrier_eV": 0.07, "hole_barrier_eV": 4.12, "interface_energy_J_per_m2": -5.05, "k_mesh": [6, 6, 1], "largest_force_eV_per_angstrom": 0.112, "relaxation_settled": true, "thickest_mixed_layer_angstrom": 1.4, "contact_atoms": 22, "contact_atoms_over_3.6_angstrom_from_the_semiconductors": 9, "structure_from_the_learned_potential": {"lattice_angstrom": [[-6.077, 0.0, 0.0], [-3.038, -5.808, 0.0], [-3.357, -0.52, 40.315]], "species": ["Zr", "In", "Zr", "Zr", "Zr", "O", "O", "Zr", "Zr", "O", "O", "O", "O", "O", "O", "Ga", "Ga", "Ga", "Ga", "O", "O", "O", "O", "Ga", "Ga", "Ga", "Ga", "O", "O", "O", "O", "O", "O", "O", "O", "Ga", "Ga", "Ga", "Ga", "O", "O", "O", "O", "Ga", "Ga", "Ga", "Ga", "O", "O", "O", "O", "O", "O", "O", "O", "Ga", "Ga", "Ga", "Ga", "O", "O", "O", "O", "Ga", "Ga", "Ga", "Ga", "O", "O", "O", "O", "O", "O", "O", "O", "Ga", "Ga", "Ga", "Ga", "O", "O", "O", "O", "Ga", "Ga", "Ga", "Ga", "O", "O", "O", "O", "O", "O", "O", "Zr", "Zr", "Zr", "O", "Ga", "Zr", "In", "Zr", "Zr", "In", "Zr", "Zr", "Zr", "In", "Zr", "Zr", "Zr"], "cartesian_positions_angstrom": [[-1.504, -2.843, -16.351], [-4.545, -2.826, -16.081], [-3.039, -5.747, -15.949], [-6.053, -5.75, -15.964], [-1.515, -1.859, -13.627], [-2.836, -0.132, -13.595], [-0.194, -0.128, -13.585], [-4.557, -4.299, -13.5], [-4.553, -1.16, -13.256], [-3.184, -2.812, -12.82], [-5.926, -2.812, -12.819], [-4.557, -4.264, -11.118], [-1.518, -1.582, -11.101], [-4.556, -1.479, -11.043], [-7.594, -4.204, -10.999], [-6.104, -2.941, -10.833], [-3.01, -2.942, -10.832], [-4.555, -5.832, -10.068], [-7.593, -5.746, -9.973], [-3.064, -5.761, -9.014], [-6.047, -5.761, -9.014], [-3.046, -2.898, -8.94], [-6.068, -2.898, -8.94], [-1.519, -2.882, -7.865], [-4.557, -2.885, -7.856], [-6.082, -0.06, -7.039], [-3.032, -0.06, -7.04], [-4.557, -1.262, -7.034], [-1.518, -1.275, -7.014], [-7.595, -4.468, -6.922], [-4.557, -4.465, -6.905], [-3.036, -5.657, -5.08], [-6.078, -5.657, -5.081], [-3.038, -3.038, -4.931], [-6.076, -3.038, -4.931], [-7.596, -4.247, -4.864], [-4.557, -4.247, -4.864], [-6.076, -1.428, -4.054], [-3.038, -1.428, -4.054], [-4.557, -1.385, -3.02], [-1.519, -1.385, -3.02], [-7.596, -4.382, -2.931], [-4.557, -4.382, -2.931], [-6.076, -4.339, -1.897], [-3.038, -4.339, -1.897], [-4.557, -1.52, -1.087], [-1.519, -1.52, -1.087], [-3.038, -2.729, -1.02], [-6.076, -2.729, -1.02], [-3.038, -0.118, -0.913], [-6.076, -0.118, -0.913], [-4.557, -1.303, 0.913], [-1.519, -1.303, 0.913], [-7.596, -4.5, 1.02], [-4.557, -4.5, 1.02], [-6.076, -5.709, 1.087], [-3.038, -5.709, 1.087], [-4.557, -2.89, 1.897], [-1.519, -2.89, 1.897], [-3.038, -2.847, 2.931], [-6.076, -2.847, 2.931], [-3.038, -0.036, 3.02], [-6.076, -0.036, 3.02], [-4.557, -5.802, 4.054], [-7.596, -5.802, 4.054], [-3.038, -2.982, 4.864], [-6.076, -2.982, 4.864], [-7.596, -4.192, 4.931], [-4.557, -4.192, 4.931], [-1.515, -1.57, 5.078], [-4.561, -1.573, 5.077], [-3.034, -2.767, 6.895], [-6.08, -2.764, 6.92], [-3.042, -0.152, 7.015], [-6.075, -0.168, 7.047], [-4.552, -1.368, 7.039], [-1.528, -1.363, 7.042], [-3.023, -4.344, 7.854], [-6.083, -4.351, 7.864], [-4.545, -4.314, 8.911], [-7.6, -4.326, 8.951], [-4.526, -1.493, 9.013], [-1.562, -1.489, 9.019], [-6.078, -1.518, 9.954], [-3.051, -1.4, 10.088], [-4.57, -4.323, 10.792], [-7.576, -4.296, 10.862], [-3.052, -5.768, 10.996], [-6.041, -5.583, 11.016], [-6.077, -3.015, 11.059], [-3.041, -3.014, 11.102], [-4.179, -1.181, 12.768], [-4.362, -4.608, 12.834], [-7.863, -4.45, 12.906], [-6.034, -0.475, 13.171], [-3.288, -2.879, 13.458], [-6.106, -5.364, 13.608], [-1.798, -1.326, 13.843], [-5.892, -2.866, 14.726], [-1.785, -1.382, 16.172], [-3.46, -4.262, 16.287], [-4.836, -1.272, 16.532], [-6.563, -4.315, 16.758], [-4.915, -5.479, 19.092], [-6.379, -2.491, 19.161], [-7.963, -5.524, 19.146], [-3.326, -2.553, 18.982], [-4.844, -1.422, 21.704], [-3.358, -4.382, 21.581], [-1.819, -1.483, 21.687], [-6.386, -4.376, 21.667]]}, "structure_relaxed_in_r2scan": {"lattice_angstrom": [[-6.077, 0.0, 0.0], [-3.038, -5.808, 0.0], [-3.339, -0.592, 40.259]], "species": ["Zr", "In", "Zr", "Zr", "Zr", "O", "O", "Zr", "Zr", "O", "O", "O", "O", "O", "O", "Ga", "Ga", "Ga", "Ga", "O", "O", "O", "O", "Ga", "Ga", "Ga", "Ga", "O", "O", "O", "O", "O", "O", "O", "O", "Ga", "Ga", "Ga", "Ga", "O", "O", "O", "O", "Ga", "Ga", "Ga", "Ga", "O", "O", "O", "O", "O", "O", "O", "O", "Ga", "Ga", "Ga", "Ga", "O", "O", "O", "O", "Ga", "Ga", "Ga", "Ga", "O", "O", "O", "O", "O", "O", "O", "O", "Ga", "Ga", "Ga", "Ga", "O", "O", "O", "O", "Ga", "Ga", "Ga", "Ga", "O", "O", "O", "O", "O", "O", "O", "Zr", "Zr", "Zr", "O", "Ga", "Zr", "In", "Zr", "Zr", "In", "Zr", "Zr", "Zr", "In", "Zr", "Zr", "Zr"], "cartesian_positions_angstrom": [[-1.494, -2.831, -16.336], [-4.538, -2.815, -16.078], [-3.04, -5.774, -15.905], [-6.07, -5.778, -15.91], [-1.521, -1.914, -13.628], [-2.839, -0.161, -13.566], [-0.207, -0.162, -13.554], [-4.557, -4.321, -13.487], [-4.56, -1.196, -13.355], [-3.177, -2.844, -12.763], [-5.938, -2.841, -12.765], [-4.558, -4.254, -11.027], [-1.519, -1.572, -11.007], [-4.557, -1.487, -10.982], [-7.596, -4.177, -10.891], [-6.095, -2.915, -10.822], [-3.02, -2.915, -10.821], [-4.558, -5.818, -10.019], [-7.596, -5.753, -9.958], [-3.058, -5.763, -8.952], [-6.057, -5.763, -8.952], [-3.052, -2.888, -8.89], [-6.063, -2.888, -8.891], [-1.519, -2.879, -7.861], [-4.558, -2.876, -7.835], [-6.081, -0.069, -7.028], [-3.034, -0.069, -7.028], [-4.558, -1.272, -6.951], [-1.52, -1.284, -6.951], [-7.596, -4.464, -6.877], [-4.558, -4.466, -6.863], [-3.037, -5.647, -5.035], [-6.077, -5.647, -5.035], [-3.038, -3.038, -4.931], [-6.076, -3.038, -4.931], [-7.596, -4.247, -4.864], [-4.557, -4.247, -4.864], [-6.076, -1.428, -4.054], [-3.038, -1.428, -4.054], [-4.557, -1.385, -3.02], [-1.519, -1.385, -3.02], [-7.596, -4.382, -2.931], [-4.557, -4.382, -2.931], [-6.076, -4.339, -1.897], [-3.038, -4.339, -1.897], [-4.557, -1.52, -1.087], [-1.519, -1.52, -1.087], [-3.038, -2.729, -1.02], [-6.076, -2.729, -1.02], [-3.038, -0.118, -0.913], [-6.076, -0.118, -0.913], [-4.557, -1.303, 0.913], [-1.519, -1.303, 0.913], [-7.596, -4.5, 1.02], [-4.557, -4.5, 1.02], [-6.076, -5.709, 1.087], [-3.038, -5.709, 1.087], [-4.557, -2.89, 1.897], [-1.519, -2.89, 1.897], [-3.038, -2.847, 2.931], [-6.076, -2.847, 2.931], [-3.038, -0.036, 3.02], [-6.076, -0.036, 3.02], [-4.557, -5.802, 4.054], [-7.596, -5.802, 4.054], [-3.038, -2.982, 4.864], [-6.076, -2.982, 4.864], [-7.596, -4.192, 4.931], [-4.557, -4.192, 4.931], [-1.517, -1.58, 5.036], [-4.56, -1.582, 5.035], [-3.036, -2.761, 6.857], [-6.083, -2.764, 6.878], [-3.044, -0.139, 6.956], [-6.076, -0.154, 6.963], [-4.555, -1.359, 7.032], [-1.528, -1.353, 7.036], [-3.027, -4.348, 7.833], [-6.088, -4.353, 7.863], [-4.542, -4.321, 8.864], [-7.611, -4.331, 8.903], [-4.538, -1.478, 8.959], [-1.552, -1.47, 8.966], [-6.079, -1.5, 9.952], [-3.053, -1.409, 10.045], [-4.564, -4.331, 10.779], [-7.594, -4.306, 10.864], [-3.044, -5.75, 10.955], [-6.051, -5.591, 10.926], [-6.08, -3.044, 10.951], [-3.044, -3.009, 11.015], [-4.214, -1.146, 12.751], [-4.368, -4.565, 12.743], [-7.852, -4.399, 12.877], [-6.024, -0.389, 13.267], [-3.331, -2.824, 13.489], [-6.084, -5.327, 13.568], [-1.822, -1.284, 13.759], [-5.896, -2.824, 14.711], [-1.836, -1.356, 16.121], [-3.457, -4.318, 16.255], [-4.831, -1.312, 16.55], [-6.56, -4.337, 16.704], [-4.876, -5.518, 18.996], [-6.36, -2.582, 19.143], [-7.921, -5.58, 19.1], [-3.31, -2.627, 18.917], [-4.798, -1.483, 21.643], [-3.307, -4.412, 21.48], [-1.771, -1.505, 21.613], [-6.33, -4.423, 21.633]]}}, {"contact_face": "(111)", "contact_strains_percent": [6.2, -3.8], "area_angstrom2": 35.3, "formula": "Ga34In5O58Zr18", "electron_barrier_eV": 0.06, "hole_barrier_eV": 4.12, "interface_energy_J_per_m2": -5.13, "rough_electron_barriers_at_the_semiconductors_upper_and_lower_faces_from_the_field_in_its_middle_eV": [0.2, -0.08], "k_mesh": [6, 6, 1], "largest_force_eV_per_angstrom": 0.087, "relaxation_settled": true, "thickest_mixed_layer_angstrom": 4.6, "contact_atoms": 23, "contact_atoms_over_3.6_angstrom_from_the_semiconductors": 8, "structure_from_the_learned_potential": {"lattice_angstrom": [[-6.077, 0.0, 0.0], [-3.038, -5.808, 0.0], [3.963, 2.612, 42.604]], "species": ["Zr", "Zr", "In", "Zr", "O", "Zr", "Zr", "Zr", "O", "O", "O", "O", "O", "O", "O", "Ga", "Ga", "Ga", "Ga", "O", "O", "O", "O", "Ga", "Ga", "Ga", "Ga", "O", "O", "O", "O", "O", "O", "O", "O", "Ga", "Ga", "Ga", "Ga", "O", "O", "O", "O", "Ga", "Ga", "Ga", "Ga", "O", "O", "O", "O", "O", "O", "O", "O", "Ga", "Ga", "Ga", "Ga", "O", "O", "O", "O", "Ga", "Ga", "Ga", "Ga", "O", "O", "O", "O", "O", "O", "O", "O", "Ga", "Ga", "Ga", "Ga", "O", "O", "O", "O", "Ga", "Ga", "Ga", "Ga", "O", "O", "O", "O", "O", "O", "Zr", "O", "Zr", "O", "Ga", "O", "Zr", "In", "Ga", "O", "Zr", "Zr", "In", "Zr", "In", "Zr", "Zr", "Zr", "In", "Zr", "Zr", "Zr"], "cartesian_positions_angstrom": [[-4.286, -3.05, -16.393], [-7.351, -3.197, -16.336], [-5.844, -0.253, -16.156], [-2.796, -0.246, -16.066], [-5.764, -4.086, -15.207], [-1.557, -1.725, -13.53], [-4.576, -4.337, -13.506], [-4.576, -1.036, -13.103], [-0.262, -0.093, -12.98], [-5.872, -2.737, -12.891], [-3.19, -2.737, -12.798], [-4.592, -4.225, -11.106], [-1.517, -1.621, -11.062], [-4.541, -1.473, -10.992], [-7.583, -4.22, -11.006], [-6.103, -2.944, -10.838], [-3.011, -2.954, -10.838], [-4.554, -5.827, -10.097], [-7.592, -5.732, -9.936], [-3.079, -5.748, -9.017], [-6.029, -5.756, -9.012], [-3.046, -2.911, -8.941], [-6.071, -2.898, -8.939], [-1.52, -2.877, -7.867], [-4.558, -2.885, -7.862], [-6.085, -0.058, -7.04], [-3.028, -0.058, -7.04], [-4.556, -1.255, -7.05], [-1.518, -1.275, -7.005], [-7.595, -4.468, -6.927], [-4.556, -4.462, -6.9], [-3.034, -5.658, -5.08], [-6.08, -5.658, -5.08], [-3.038, -3.038, -4.931], [-6.076, -3.038, -4.931], [-7.596, -4.247, -4.864], [-4.557, -4.247, -4.864], [-6.076, -1.428, -4.054], [-3.038, -1.428, -4.054], [-4.557, -1.385, -3.02], [-1.519, -1.385, -3.02], [-7.596, -4.382, -2.931], [-4.557, -4.382, -2.931], [-6.076, -4.339, -1.897], [-3.038, -4.339, -1.897], [-4.557, -1.52, -1.087], [-1.519, -1.52, -1.087], [-3.038, -2.729, -1.02], [-6.076, -2.729, -1.02], [-3.038, -0.118, -0.913], [-6.076, -0.118, -0.913], [-4.557, -1.303, 0.913], [-1.519, -1.303, 0.913], [-7.596, -4.5, 1.02], [-4.557, -4.5, 1.02], [-6.076, -5.709, 1.087], [-3.038, -5.709, 1.087], [-4.557, -2.89, 1.897], [-1.519, -2.89, 1.897], [-3.038, -2.847, 2.931], [-6.076, -2.847, 2.931], [-3.038, -0.036, 3.02], [-6.076, -0.036, 3.02], [-4.557, -5.802, 4.054], [-7.596, -5.802, 4.054], [-3.038, -2.982, 4.864], [-6.076, -2.982, 4.864], [-7.596, -4.192, 4.931], [-4.557, -4.192, 4.931], [-1.526, -1.572, 5.07], [-4.551, -1.572, 5.072], [-6.078, -2.766, 6.904], [-3.037, -2.753, 6.922], [-6.075, -0.135, 6.98], [-3.042, -0.146, 7.07], [-1.511, -1.347, 7.021], [-4.568, -1.351, 7.025], [-3.034, -4.348, 7.858], [-6.083, -4.325, 7.907], [-4.538, -4.318, 8.95], [-7.619, -4.335, 8.975], [-1.466, -1.473, 8.978], [-4.609, -1.457, 8.992], [-3.034, -1.49, 9.868], [-6.079, -1.395, 10.079], [-4.552, -4.216, 10.859], [-7.596, -4.198, 10.891], [-6.073, -3.028, 10.969], [-6.05, -5.759, 10.939], [-3.026, -2.932, 11.072], [-3.105, -5.632, 11.12], [-7.412, -4.609, 12.828], [-4.697, -4.538, 12.888], [-3.073, -0.536, 12.956], [-4.874, -1.526, 13.106], [-2.976, -5.58, 13.452], [-1.386, -1.287, 13.832], [-5.496, -3.114, 13.981], [-3.475, -0.211, 14.94], [-2.033, -1.041, 15.908], [-3.239, -4.151, 16.144], [-6.029, -3.637, 16.402], [-3.272, -0.669, 17.616], [-7.793, -5.185, 18.488], [-4.811, -5.194, 18.668], [-6.384, -2.154, 18.672], [-3.355, -2.35, 18.804], [-1.858, -1.201, 21.3], [-3.303, -4.107, 21.303], [-6.357, -4.039, 21.098], [-4.863, -1.038, 21.182], [-7.856, -5.166, 23.814], [-6.36, -2.295, 23.759], [-3.355, -2.325, 23.875], [-4.833, -5.216, 23.775]]}, "structure_relaxed_in_r2scan": {"lattice_angstrom": [[-6.077, 0.0, 0.0], [-3.038, -5.808, 0.0], [3.984, 2.56, 42.534]], "species": ["Zr", "Zr", "In", "Zr", "O", "Zr", "Zr", "Zr", "O", "O", "O", "O", "O", "O", "O", "Ga", "Ga", "Ga", "Ga", "O", "O", "O", "O", "Ga", "Ga", "Ga", "Ga", "O", "O", "O", "O", "O", "O", "O", "O", "Ga", "Ga", "Ga", "Ga", "O", "O", "O", "O", "Ga", "Ga", "Ga", "Ga", "O", "O", "O", "O", "O", "O", "O", "O", "Ga", "Ga", "Ga", "Ga", "O", "O", "O", "O", "Ga", "Ga", "Ga", "Ga", "O", "O", "O", "O", "O", "O", "O", "O", "Ga", "Ga", "Ga", "Ga", "O", "O", "O", "O", "Ga", "Ga", "Ga", "Ga", "O", "O", "O", "O", "O", "O", "Zr", "O", "Zr", "O", "Ga", "O", "Zr", "In", "Ga", "O", "Zr", "Zr", "In", "Zr", "In", "Zr", "Zr", "Zr", "In", "Zr", "Zr", "Zr"], "cartesian_positions_angstrom": [[-4.306, -2.957, -16.31], [-7.36, -3.114, -16.301], [-5.91, -0.131, -16.106], [-2.857, -0.151, -16.025], [-5.769, -4.03, -15.17], [-1.599, -1.698, -13.561], [-4.599, -4.353, -13.466], [-4.596, -1.036, -13.109], [-0.271, -0.098, -12.964], [-5.904, -2.759, -12.824], [-3.189, -2.772, -12.782], [-4.569, -4.218, -11.033], [-1.518, -1.627, -10.975], [-4.541, -1.492, -10.949], [-7.582, -4.22, -10.953], [-6.099, -2.936, -10.84], [-3.005, -2.946, -10.834], [-4.554, -5.823, -10.071], [-7.587, -5.745, -9.929], [-3.069, -5.761, -8.973], [-6.034, -5.765, -8.967], [-3.042, -2.912, -8.901], [-6.066, -2.904, -8.902], [-1.515, -2.878, -7.863], [-4.555, -2.887, -7.853], [-6.082, -0.067, -7.037], [-3.028, -0.069, -7.034], [-4.555, -1.27, -6.987], [-1.516, -1.286, -6.955], [-7.594, -4.468, -6.884], [-4.555, -4.467, -6.863], [-3.034, -5.65, -5.043], [-6.078, -5.65, -5.043], [-3.038, -3.038, -4.931], [-6.076, -3.038, -4.931], [-7.596, -4.247, -4.864], [-4.557, -4.247, -4.864], [-6.076, -1.428, -4.054], [-3.038, -1.428, -4.054], [-4.557, -1.385, -3.02], [-1.519, -1.385, -3.02], [-7.596, -4.382, -2.931], [-4.557, -4.382, -2.931], [-6.076, -4.339, -1.897], [-3.038, -4.339, -1.897], [-4.557, -1.52, -1.087], [-1.519, -1.52, -1.087], [-3.038, -2.729, -1.02], [-6.076, -2.729, -1.02], [-3.038, -0.118, -0.913], [-6.076, -0.118, -0.913], [-4.557, -1.303, 0.913], [-1.519, -1.303, 0.913], [-7.596, -4.5, 1.02], [-4.557, -4.5, 1.02], [-6.076, -5.709, 1.087], [-3.038, -5.709, 1.087], [-4.557, -2.89, 1.897], [-1.519, -2.89, 1.897], [-3.038, -2.847, 2.931], [-6.076, -2.847, 2.931], [-3.038, -0.036, 3.02], [-6.076, -0.036, 3.02], [-4.557, -5.802, 4.054], [-7.596, -5.802, 4.054], [-3.038, -2.982, 4.864], [-6.076, -2.982, 4.864], [-7.596, -4.192, 4.931], [-4.557, -4.192, 4.931], [-1.52, -1.581, 5.034], [-4.551, -1.582, 5.035], [-6.073, -2.768, 6.867], [-3.034, -2.76, 6.877], [-6.069, -0.134, 6.925], [-3.034, -0.139, 6.988], [-1.506, -1.345, 7.019], [-4.559, -1.348, 7.024], [-3.03, -4.359, 7.851], [-6.074, -4.337, 7.892], [-4.536, -4.335, 8.906], [-7.606, -4.356, 8.925], [-1.47, -1.471, 8.938], [-4.585, -1.45, 8.954], [-3.023, -1.487, 9.88], [-6.07, -1.414, 10.051], [-4.536, -4.238, 10.86], [-7.596, -4.23, 10.881], [-6.065, -3.062, 10.873], [-6.024, -5.761, 10.931], [-3.02, -2.982, 10.97], [-3.095, -5.656, 11.053], [-7.462, -4.583, 12.774], [-4.624, -4.482, 12.875], [-3.044, -0.395, 13.033], [-4.799, -1.479, 13.15], [-2.943, -5.561, 13.551], [-1.382, -1.175, 13.896], [-5.002, -3.035, 14.228], [-3.471, -0.034, 14.978], [-2.047, -1.094, 15.974], [-3.368, -4.06, 16.176], [-6.372, -3.811, 16.232], [-3.348, -0.729, 17.603], [-7.882, -5.232, 18.391], [-4.922, -5.199, 18.64], [-6.431, -2.205, 18.627], [-3.399, -2.349, 18.873], [-1.894, -1.189, 21.251], [-3.406, -4.1, 21.323], [-6.442, -4.044, 21.087], [-4.923, -1.027, 21.182], [-7.866, -5.104, 23.784], [-6.348, -2.194, 23.704], [-3.354, -2.263, 23.888], [-4.846, -5.184, 23.778]]}}], "notes_on_the_results": {"notes": ["in cells 1 and 2 one or more of the contact's atoms have at least four O neighbours, as in their oxide, which the mixed layer's thickness can miss; the barrier is that of this reacted interface", "in cells 1 and 2 the two interfaces together hold much more O than the semiconductor's formula gives, as the search could add and remove atoms; a real contact with less O to draw on could have another barrier", "at electron barriers under 0.31 eV the Fermi level is inside r²SCAN's own conduction band, whose electrons may hold the barrier up", "in 1 of its 2 cells the two crystals have mixed, so the interface isn't abrupt: the barrier there is that of the mixed layer found, and not of the contact's own crystal and face, and the interface energy includes the heat of that reaction, as far as this thin cell and short search let it go", "the search could add or remove atoms at the chemical potentials given, as if from a reservoir, and the interface energy includes what that gained; had the two crystals been their only source, with pure elements left over, the same cells would give −2.21 J/m², or less if those elements reacted in turn", "the valence edge is the highest level on the k-mesh, without spin–orbit coupling, so the gap and the hole barrier may be a little over this method's converged values"]}, "run_times": ["structure search with the learned potential PET-MAD, 2 runs (111 to 115 atoms): 580 to 613 s each on 16 vCPUs (AMD EPYC).", "r²SCAN relaxation, 2 runs (111 to 115 atoms): 219 to 224 s each on 16 vCPUs (AMD EPYC).", "r²SCAN single point (111 atoms): 462 s on 16 vCPUs (AMD EPYC).", "r²SCAN single point (115 atoms): 335 s on 16 vCPUs (Intel Xeon)."]}